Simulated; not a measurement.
{"series": "O K edges: oxygen vacancies in amorphous In–Ga oxide (In:Ga = 1:1)", "what_changes": "the site", "about": "These values are gathered from the members' own records, and the series may have further members that aren't given here. A pair of members is compared in the methods that have both. The methods disagree on it if two put it in opposite orders, each by more than any stated margin, and it's otherwise too close to tell if one is within that margin. Signs are counted likewise. A percentage is null where the mean size is within the margin. Agreement between methods doesn't show that they're right.", "quantities": [{"quantity": "the edge of the most changed O within 4 Å at charge +2, in eV", "methods_and_checks": ["Plane-wave PAW DFT in VASP 6.6.1, with the potentials In_d, Ga_d_GW, Zn, O and H, at 450 eV, in a periodic amorphous cell of about 72 metal atoms, made self-consistent at the one k-point (¼, ¼, ¼). Each run begins with a rough one in PBEsol, which in a charged cell gives a BRMIX warning, as it starts from neutral atoms. Every run is a single point at a structure that r²SCAN relaxed in our DFT code, in a cell that a learned potential had quenched. A defect's structure is a minimum from a search about one site. It needn't be the lowest there, nor its charge the stable one. The cell has one defect for about 100 O, and a uniform background cancels any charge. Its O are matched to the perfect film's by the least movement, which also names any vacant site, and a distance from the defect is from the nearest of that site and its H. The O K edge is the absorption of X-rays by one O's 1s electron, in the dipole approximation, as the mean of three polarisations. The cell is made self-consistent, without spin, with a whole 1s electron or half of one taken from that O and from the cell, in the meta-GGA r²SCAN or LAK. With that density held, the empty levels are found at four special k-points. A line's energy is its level, plus the cost in total energy of the whole hole in the same functional, plus one constant for each method, which puts crystalline ZnO's highest peak at 537.6 eV, the median of seven published spectra, which span 1.1 eV. Lines are Gaussians, 1 eV wide at half height, and there are no vibrations or excitations of a second electron. Everything is for 528 to 548 eV. The edge is where the cross-section first reaches 0.25 Mb, the mean energy is weighted by it, and a peak is a maximum that stands out by 3% of the highest. An initial-state shift is the depth of r²SCAN's 1s level with no hole, less the mean in the perfect cell. For that, the levels of the half of the atoms that lie furthest from the defect are aligned with the perfect cell's. The O is the hydroxyl's, or at a vacancy the one within 4 Å whose level the vacancy changes most, up or down. It's compared with the O at the same site of the perfect film. A film's spectrum would be the mean over all its O. The initial-state shifts aren't corrected for the charged defect's periodic images or background. In, Ga and Zn count as bonded to O within 2.65, 2.35 and 2.5 Å, and to H within 2.45, 2.2 and 2.25, and H to O within 1.3. At three sites in r²SCAN with a whole hole, a 3×3×3 mesh in place of the four k-points changed the cross-section by 1% on average, and moved the edge and peaks by at most 0.1 eV, though a faint peak can come or go. No larger cell was tried, and no second code has repeated a spectrum. Six measured peaks of crystalline β-Ga₂O₃, In₂O₃ and Mg(OH)₂ were compared with our nearest ones. On the scale that we had fixed beforehand, from the highest peaks of ZnO and MgO, r²SCAN's with a whole hole were 1.0 eV off on average, or 30% of the peaks' spacing, which misses our bar of 15%. That matched different peaks of MgO, so after seeing the spectra we set the scale here on ZnO alone. On it the miss is 0.5 eV (15%) with a whole hole in either functional, which is no fresh test. Half a hole does as well on the oxides, but gives no separate first peak in the hydroxide. The heights weren't checked, and we found no measured spectrum of a film like these or of a defect."], "members": [{"member": "cell 1, site 124, O 174 (InGa2)", "note": "Its form leaves a lasting rearrangement of the film. Its form lies over another that a wider search found at its site.", "r²SCAN, whole hole": 532.24, "r²SCAN, half a hole": 532.16, "LAK, whole hole": 532.19}, {"member": "cell 1, site 124, from a later search, O 174 (InGa2)", "note": "Its form leaves a lasting rearrangement of the film. Its form lies over another that a wider search found at its site.", "r²SCAN, whole hole": 532.27, "r²SCAN, half a hole": 532.19, "LAK, whole hole": 532.23}, {"note": "Its form leaves a lasting rearrangement of the film.", "r²SCAN, whole hole": 531.39, "r²SCAN, half a hole": 531.34, "LAK, whole hole": 531.34}, {"member": "cell 1, site 163, O 88 (InGa2)", "note": "Its form lies over another that a wider search found at its site.", "r²SCAN, whole hole": 532.62, "r²SCAN, half a hole": 532.64, "LAK, whole hole": 532.55}, {"member": "cell 1, site 163, from a later search, O 100 (In2Ga)", "note": "Its form leaves a lasting rearrangement of the film. Its form lies over another that a wider search found at its site.", "r²SCAN, half a hole": 531.93, "LAK, whole hole": 531.97}, {"member": "cell 1, site 78, O 113 (In2Ga2)", "note": "Its form leaves a lasting rearrangement of the film.", "r²SCAN, whole hole": 532.5, "r²SCAN, half a hole": 532.36, "LAK, whole hole": 532.45}, {"member": "cell 2, site 102, O 121 (In3)", "r²SCAN, whole hole": 531.0, "r²SCAN, half a hole": 530.84, "LAK, whole hole": 530.93}, {"r²SCAN, whole hole": 532.01, "r²SCAN, half a hole": 531.92, "LAK, whole hole": 531.92}, {"note": "Its form lies over another that a wider search found at its site.", "r²SCAN, whole hole": 531.82, "r²SCAN, half a hole": 531.47, "LAK, whole hole": 531.9}, {"member": "cell 2, site 170, O 89 (In2Ga)", "note": "Its form leaves a lasting rearrangement of the film.", "r²SCAN, half a hole": 531.34, "LAK, whole hole": 531.39}, {"note": "Its form leaves a lasting rearrangement of the film."}, {"r²SCAN, whole hole": 532.32, "r²SCAN, half a hole": 531.65, "LAK, whole hole": 532.36}, {"member": "cell 3, site 149, O 157 (InGa2)", "note": "Its form lies over another that a wider search found at its site.", "r²SCAN, whole hole": 532.24, "r²SCAN, half a hole": 532.18, "LAK, whole hole": 532.16}, {"r²SCAN, whole hole": 531.92, "r²SCAN, half a hole": 531.82, "LAK, whole hole": 531.9}, {"note": "Its form leaves a lasting rearrangement of the film. Its form lies over another that a wider search found at its site.", "r²SCAN, whole hole": 531.52, "r²SCAN, half a hole": 531.34, "LAK, whole hole": 531.4}, {"member": "cell 4, site 108, O 79 (In3Ga)", "r²SCAN, whole hole": 532.2, "r²SCAN, half a hole": 531.93, "LAK, whole hole": 532.17}, {"member": "cell 4, site 131, O 114 (InGa2)", "note": "Its form leaves a lasting rearrangement of the film.", "r²SCAN, whole hole": 531.95, "r²SCAN, half a hole": 531.87}, {"member": "cell 4, site 163, O 125 (InGa2)", "r²SCAN, whole hole": 532.04, "r²SCAN, half a hole": 532.06}, {"member": "cell 4, site 91, O 157 (In2Ga2)", "r²SCAN, whole hole": 532.43, "r²SCAN, half a hole": 532.46, "LAK, whole hole": 532.36}, {"r²SCAN, whole hole": 532.97, "r²SCAN, half a hole": 532.97, "LAK, whole hole": 532.95}, {"member": "cell 5, site 125, O 153 (In2Ga)", "note": "Its form leaves a lasting rearrangement of the film.", "r²SCAN, whole hole": 530.46, "r²SCAN, half a hole": 530.61, "LAK, whole hole": 530.22}, {"r²SCAN, whole hole": 532.08, "r²SCAN, half a hole": 531.94, "LAK, whole hole": 532.05}, {"note": "Its form lies over another that a wider search found at its site.", "r²SCAN, whole hole": 531.74, "r²SCAN, half a hole": 531.63, "LAK, whole hole": 531.74}, {"member": "cell 5, site 99, from a later search, O 123 (In3Ga)", "r²SCAN, whole hole": 532.06, "LAK, whole hole": 531.97}, {"member": "cell 6, site 109, O 162 (In2Ga2)", "note": "Its form leaves a lasting rearrangement of the film.", "r²SCAN, whole hole": 532.67, "r²SCAN, half a hole": 532.67, "LAK, whole hole": 532.52}, {"note": "Its form leaves a lasting rearrangement of the film.", "r²SCAN, whole hole": 531.55}, {"member": "cell 6, site 76, O 96 (InGa2)", "r²SCAN, whole hole": 532.58, "r²SCAN, half a hole": 532.56, "LAK, whole hole": 532.47}, {"member": "cell 6, site 79, O 117 (In2Ga)", "r²SCAN, whole hole": 530.68, "r²SCAN, half a hole": 530.91, "LAK, whole hole": 530.4}, {"r²SCAN, whole hole": 531.22, "r²SCAN, half a hole": 531.03, "LAK, whole hole": 531.12}, {"note": "Its form relaxes to another structure in HSE06.", "r²SCAN, whole hole": 531.29, "r²SCAN, half a hole": 531.17, "LAK, whole hole": 531.16}, {"member": "cell 7, site 87, O 126 (In3Ga)", "note": "Its form lies over another that a wider search found at its site.", "r²SCAN, whole hole": 531.86, "r²SCAN, half a hole": 531.7, "LAK, whole hole": 531.82}, {"r²SCAN, half a hole": 532.54, "LAK, whole hole": 532.37}, {"note": "Its form lies over another that a wider search found at its site.", "r²SCAN, whole hole": 531.21, "r²SCAN, half a hole": 531.04, "LAK, whole hole": 531.12}, {"member": "cell 8, site 73, O 161 (In3Ga)", "note": "Its form lies over another that a wider search found at its site.", "r²SCAN, whole hole": 531.78, "r²SCAN, half a hole": 531.48}, {"note": "Its form lies over another that a wider search found at its site.", "r²SCAN, whole hole": 531.61}, {"member": "cell 8, site 88, O 165 (In3Ga)", "r²SCAN, whole hole": 532.06, "r²SCAN, half a hole": 531.91}]}, {"quantity": "the mean energy of the most changed O within 4 Å at charge +2, in eV", "methods_and_checks": ["Plane-wave PAW DFT in VASP 6.6.1, with the potentials In_d, Ga_d_GW, Zn, O and H, at 450 eV, in a periodic amorphous cell of about 72 metal atoms, made self-consistent at the one k-point (¼, ¼, ¼). Each run begins with a rough one in PBEsol, which in a charged cell gives a BRMIX warning, as it starts from neutral atoms. Every run is a single point at a structure that r²SCAN relaxed in our DFT code, in a cell that a learned potential had quenched. A defect's structure is a minimum from a search about one site. It needn't be the lowest there, nor its charge the stable one. The cell has one defect for about 100 O, and a uniform background cancels any charge. Its O are matched to the perfect film's by the least movement, which also names any vacant site, and a distance from the defect is from the nearest of that site and its H. The O K edge is the absorption of X-rays by one O's 1s electron, in the dipole approximation, as the mean of three polarisations. The cell is made self-consistent, without spin, with a whole 1s electron or half of one taken from that O and from the cell, in the meta-GGA r²SCAN or LAK. With that density held, the empty levels are found at four special k-points. A line's energy is its level, plus the cost in total energy of the whole hole in the same functional, plus one constant for each method, which puts crystalline ZnO's highest peak at 537.6 eV, the median of seven published spectra, which span 1.1 eV. Lines are Gaussians, 1 eV wide at half height, and there are no vibrations or excitations of a second electron. Everything is for 528 to 548 eV. The edge is where the cross-section first reaches 0.25 Mb, the mean energy is weighted by it, and a peak is a maximum that stands out by 3% of the highest. An initial-state shift is the depth of r²SCAN's 1s level with no hole, less the mean in the perfect cell. For that, the levels of the half of the atoms that lie furthest from the defect are aligned with the perfect cell's. The O is the hydroxyl's, or at a vacancy the one within 4 Å whose level the vacancy changes most, up or down. It's compared with the O at the same site of the perfect film. A film's spectrum would be the mean over all its O. The initial-state shifts aren't corrected for the charged defect's periodic images or background. In, Ga and Zn count as bonded to O within 2.65, 2.35 and 2.5 Å, and to H within 2.45, 2.2 and 2.25, and H to O within 1.3. At three sites in r²SCAN with a whole hole, a 3×3×3 mesh in place of the four k-points changed the cross-section by 1% on average, and moved the edge and peaks by at most 0.1 eV, though a faint peak can come or go. No larger cell was tried, and no second code has repeated a spectrum. Six measured peaks of crystalline β-Ga₂O₃, In₂O₃ and Mg(OH)₂ were compared with our nearest ones. On the scale that we had fixed beforehand, from the highest peaks of ZnO and MgO, r²SCAN's with a whole hole were 1.0 eV off on average, or 30% of the peaks' spacing, which misses our bar of 15%. That matched different peaks of MgO, so after seeing the spectra we set the scale here on ZnO alone. On it the miss is 0.5 eV (15%) with a whole hole in either functional, which is no fresh test. Half a hole does as well on the oxides, but gives no separate first peak in the hydroxide. The heights weren't checked, and we found no measured spectrum of a film like these or of a defect."], "members": [{"member": "cell 1, site 124, O 174 (InGa2)", "note": "Its form leaves a lasting rearrangement of the film. Its form lies over another that a wider search found at its site.", "r²SCAN, whole hole": 538.77, "r²SCAN, half a hole": 539.16, "LAK, whole hole": 538.77}, {"member": "cell 1, site 124, from a later search, O 174 (InGa2)", "note": "Its form leaves a lasting rearrangement of the film. Its form lies over another that a wider search found at its site.", "r²SCAN, whole hole": 538.74, "r²SCAN, half a hole": 539.14, "LAK, whole hole": 538.73}, {"note": "Its form leaves a lasting rearrangement of the film.", "r²SCAN, half a hole": 538.76, "LAK, whole hole": 538.6}, {"member": "cell 1, site 163, O 88 (InGa2)", "note": "Its form lies over another that a wider search found at its site.", "r²SCAN, whole hole": 538.54, "r²SCAN, half a hole": 539.01, "LAK, whole hole": 538.49}, {"member": "cell 1, site 163, from a later search, O 100 (In2Ga)", "note": "Its form leaves a lasting rearrangement of the film. Its form lies over another that a wider search found at its site.", "r²SCAN, whole hole": 538.45, "r²SCAN, half a hole": 538.73}, {"member": "cell 1, site 78, O 113 (In2Ga2)", "note": "Its form leaves a lasting rearrangement of the film.", "r²SCAN, half a hole": 538.77}, {"member": "cell 2, site 102, O 121 (In3)", "r²SCAN, whole hole": 538.05, "r²SCAN, half a hole": 538.15, "LAK, whole hole": 538.03}, {"r²SCAN, whole hole": 538.23, "LAK, whole hole": 538.17}, {"note": "Its form lies over another that a wider search found at its site.", "r²SCAN, whole hole": 538.45, "r²SCAN, half a hole": 538.66}, {"member": "cell 2, site 170, O 89 (In2Ga)", "note": "Its form leaves a lasting rearrangement of the film.", "r²SCAN, whole hole": 538.41, "r²SCAN, half a hole": 538.58, "LAK, whole hole": 538.34}, {"note": "Its form leaves a lasting rearrangement of the film."}, {"r²SCAN, half a hole": 538.82}, {"member": "cell 3, site 149, O 157 (InGa2)", "note": "Its form lies over another that a wider search found at its site.", "r²SCAN, whole hole": 539.25, "r²SCAN, half a hole": 539.51, "LAK, whole hole": 539.22}, {"r²SCAN, half a hole": 538.61, "LAK, whole hole": 538.36}, {"note": "Its form leaves a lasting rearrangement of the film. Its form lies over another that a wider search found at its site.", "r²SCAN, whole hole": 538.2, "r²SCAN, half a hole": 538.25, "LAK, whole hole": 538.17}, {"member": "cell 4, site 108, O 79 (In3Ga)", "r²SCAN, half a hole": 538.64, "LAK, whole hole": 538.41}, {"member": "cell 4, site 131, O 114 (InGa2)", "note": "Its form leaves a lasting rearrangement of the film.", "r²SCAN, whole hole": 538.86, "r²SCAN, half a hole": 539.23, "LAK, whole hole": 538.84}, {"member": "cell 4, site 163, O 125 (InGa2)", "r²SCAN, half a hole": 539.36, "LAK, whole hole": 538.95}, {"member": "cell 4, site 91, O 157 (In2Ga2)", "r²SCAN, whole hole": 538.51, "r²SCAN, half a hole": 538.9}, {"r²SCAN, whole hole": 538.48, "r²SCAN, half a hole": 538.95, "LAK, whole hole": 538.48}, {"member": "cell 5, site 125, O 153 (In2Ga)", "note": "Its form leaves a lasting rearrangement of the film.", "r²SCAN, whole hole": 538.41, "r²SCAN, half a hole": 538.55, "LAK, whole hole": 538.35}, {"r²SCAN, whole hole": 538.24, "LAK, whole hole": 538.23}, {"note": "Its form lies over another that a wider search found at its site.", "r²SCAN, half a hole": 538.53, "LAK, whole hole": 538.24}, {"member": "cell 5, site 99, from a later search, O 123 (In3Ga)", "r²SCAN, whole hole": 538.33, "r²SCAN, half a hole": 538.53, "LAK, whole hole": 538.29}, {"member": "cell 6, site 109, O 162 (In2Ga2)", "note": "Its form leaves a lasting rearrangement of the film.", "r²SCAN, whole hole": 538.54, "r²SCAN, half a hole": 538.8}, {"note": "Its form leaves a lasting rearrangement of the film.", "r²SCAN, whole hole": 538.17, "r²SCAN, half a hole": 538.25, "LAK, whole hole": 538.12}, {"member": "cell 6, site 76, O 96 (InGa2)", "r²SCAN, whole hole": 538.76, "r²SCAN, half a hole": 539.05}, {"member": "cell 6, site 79, O 117 (In2Ga)", "r²SCAN, whole hole": 538.29, "r²SCAN, half a hole": 538.46, "LAK, whole hole": 538.18}, {"r²SCAN, whole hole": 538.85, "r²SCAN, half a hole": 538.82, "LAK, whole hole": 538.79}, {"note": "Its form relaxes to another structure in HSE06.", "r²SCAN, whole hole": 538.42, "r²SCAN, half a hole": 538.54}, {"member": "cell 7, site 87, O 126 (In3Ga)", "note": "Its form lies over another that a wider search found at its site.", "r²SCAN, whole hole": 538.09, "r²SCAN, half a hole": 538.38, "LAK, whole hole": 538.07}, {"r²SCAN, whole hole": 538.82, "r²SCAN, half a hole": 539.14, "LAK, whole hole": 538.76}, {"note": "Its form lies over another that a wider search found at its site.", "r²SCAN, whole hole": 537.88, "r²SCAN, half a hole": 537.87, "LAK, whole hole": 537.85}, {"member": "cell 8, site 73, O 161 (In3Ga)", "note": "Its form lies over another that a wider search found at its site.", "r²SCAN, whole hole": 538.16, "r²SCAN, half a hole": 538.24, "LAK, whole hole": 538.14}, {"note": "Its form lies over another that a wider search found at its site.", "r²SCAN, half a hole": 538.6}, {"member": "cell 8, site 88, O 165 (In3Ga)", "r²SCAN, whole hole": 538.81, "LAK, whole hole": 538.8}]}, {"quantity": "the change from the perfect film in the edge of the most changed O within 4 Å at charge +2, in eV", "methods_and_checks": ["Plane-wave PAW DFT in VASP 6.6.1, with the potentials In_d, Ga_d_GW, Zn, O and H, at 450 eV, in a periodic amorphous cell of about 72 metal atoms, made self-consistent at the one k-point (¼, ¼, ¼). Each run begins with a rough one in PBEsol, which in a charged cell gives a BRMIX warning, as it starts from neutral atoms. Every run is a single point at a structure that r²SCAN relaxed in our DFT code, in a cell that a learned potential had quenched. A defect's structure is a minimum from a search about one site. It needn't be the lowest there, nor its charge the stable one. The cell has one defect for about 100 O, and a uniform background cancels any charge. Its O are matched to the perfect film's by the least movement, which also names any vacant site, and a distance from the defect is from the nearest of that site and its H. The O K edge is the absorption of X-rays by one O's 1s electron, in the dipole approximation, as the mean of three polarisations. The cell is made self-consistent, without spin, with a whole 1s electron or half of one taken from that O and from the cell, in the meta-GGA r²SCAN or LAK. With that density held, the empty levels are found at four special k-points. A line's energy is its level, plus the cost in total energy of the whole hole in the same functional, plus one constant for each method, which puts crystalline ZnO's highest peak at 537.6 eV, the median of seven published spectra, which span 1.1 eV. Lines are Gaussians, 1 eV wide at half height, and there are no vibrations or excitations of a second electron. Everything is for 528 to 548 eV. The edge is where the cross-section first reaches 0.25 Mb, the mean energy is weighted by it, and a peak is a maximum that stands out by 3% of the highest. An initial-state shift is the depth of r²SCAN's 1s level with no hole, less the mean in the perfect cell. For that, the levels of the half of the atoms that lie furthest from the defect are aligned with the perfect cell's. The O is the hydroxyl's, or at a vacancy the one within 4 Å whose level the vacancy changes most, up or down. It's compared with the O at the same site of the perfect film. A film's spectrum would be the mean over all its O. The initial-state shifts aren't corrected for the charged defect's periodic images or background. In, Ga and Zn count as bonded to O within 2.65, 2.35 and 2.5 Å, and to H within 2.45, 2.2 and 2.25, and H to O within 1.3. At three sites in r²SCAN with a whole hole, a 3×3×3 mesh in place of the four k-points changed the cross-section by 1% on average, and moved the edge and peaks by at most 0.1 eV, though a faint peak can come or go. No larger cell was tried, and no second code has repeated a spectrum. Six measured peaks of crystalline β-Ga₂O₃, In₂O₃ and Mg(OH)₂ were compared with our nearest ones. On the scale that we had fixed beforehand, from the highest peaks of ZnO and MgO, r²SCAN's with a whole hole were 1.0 eV off on average, or 30% of the peaks' spacing, which misses our bar of 15%. That matched different peaks of MgO, so after seeing the spectra we set the scale here on ZnO alone. On it the miss is 0.5 eV (15%) with a whole hole in either functional, which is no fresh test. Half a hole does as well on the oxides, but gives no separate first peak in the hydroxide. The heights weren't checked, and we found no measured spectrum of a film like these or of a defect."], "members": [{"member": "cell 1, site 124, O 174 (InGa2)", "note": "Its form leaves a lasting rearrangement of the film. Its form lies over another that a wider search found at its site.", "r²SCAN, whole hole": 0.08, "r²SCAN, half a hole": 0.18, "LAK, whole hole": 0.08}, {"member": "cell 1, site 124, from a later search, O 174 (InGa2)", "note": "Its form leaves a lasting rearrangement of the film. Its form lies over another that a wider search found at its site."}, {"note": "Its form leaves a lasting rearrangement of the film.", "r²SCAN, whole hole": -1.06, "r²SCAN, half a hole": -1.05, "LAK, whole hole": -1.14}, {"member": "cell 1, site 163, O 88 (InGa2)", "note": "Its form lies over another that a wider search found at its site.", "r²SCAN, whole hole": 0.39, "r²SCAN, half a hole": 0.51, "LAK, whole hole": 0.38}, {"member": "cell 1, site 163, from a later search, O 100 (In2Ga)", "note": "Its form leaves a lasting rearrangement of the film. Its form lies over another that a wider search found at its site.", "r²SCAN, whole hole": 0.61, "r²SCAN, half a hole": 0.59, "LAK, whole hole": 0.61}, {"member": "cell 1, site 78, O 113 (In2Ga2)", "note": "Its form leaves a lasting rearrangement of the film.", "r²SCAN, whole hole": 0.16, "r²SCAN, half a hole": 0.13, "LAK, whole hole": 0.13}, {"member": "cell 2, site 102, O 121 (In3)", "r²SCAN, half a hole": -0.23, "LAK, whole hole": -0.3}, {"note": "Its form lies over another that a wider search found at its site.", "r²SCAN, whole hole": -0.16, "r²SCAN, half a hole": -0.39, "LAK, whole hole": -0.06}, {"member": "cell 2, site 170, O 89 (In2Ga)", "note": "Its form leaves a lasting rearrangement of the film.", "r²SCAN, half a hole": -0.33, "LAK, whole hole": -0.35}, {"note": "Its form leaves a lasting rearrangement of the film."}, {"r²SCAN, whole hole": -0.29, "r²SCAN, half a hole": -1.17}, {"member": "cell 3, site 149, O 157 (InGa2)", "note": "Its form lies over another that a wider search found at its site.", "r²SCAN, whole hole": 0.13, "r²SCAN, half a hole": -0.08, "LAK, whole hole": 0.04}, {"r²SCAN, whole hole": 0.55, "r²SCAN, half a hole": 0.54, "LAK, whole hole": 0.54}, {"note": "Its form leaves a lasting rearrangement of the film. Its form lies over another that a wider search found at its site.", "r²SCAN, whole hole": 0.14, "r²SCAN, half a hole": 0.06, "LAK, whole hole": 0.04}, {"member": "cell 4, site 108, O 79 (In3Ga)", "r²SCAN, whole hole": 0.13, "r²SCAN, half a hole": 0.08, "LAK, whole hole": 0.08}, {"member": "cell 4, site 131, O 114 (InGa2)", "note": "Its form leaves a lasting rearrangement of the film.", "r²SCAN, whole hole": -0.56, "r²SCAN, half a hole": -0.65, "LAK, whole hole": -0.56}, {"member": "cell 4, site 163, O 125 (InGa2)", "r²SCAN, whole hole": -0.81, "r²SCAN, half a hole": -1.09, "LAK, whole hole": -0.84}, {"member": "cell 4, site 91, O 157 (In2Ga2)", "r²SCAN, whole hole": -0.06, "r²SCAN, half a hole": -0.04, "LAK, whole hole": -0.14}, {"r²SCAN, whole hole": 0.35, "r²SCAN, half a hole": 0.38, "LAK, whole hole": 0.33}, {"member": "cell 5, site 125, O 153 (In2Ga)", "note": "Its form leaves a lasting rearrangement of the film.", "r²SCAN, whole hole": -1.07, "r²SCAN, half a hole": -0.8, "LAK, whole hole": -1.22}, {"r²SCAN, whole hole": 0.15, "LAK, whole hole": 0.11}, {"note": "Its form lies over another that a wider search found at its site.", "r²SCAN, whole hole": 0.39, "LAK, whole hole": 0.39}, {"member": "cell 5, site 99, from a later search, O 123 (In3Ga)", "r²SCAN, whole hole": 0.68, "r²SCAN, half a hole": 0.59, "LAK, whole hole": 0.66}, {"member": "cell 6, site 109, O 162 (In2Ga2)", "note": "Its form leaves a lasting rearrangement of the film.", "r²SCAN, whole hole": 0.46, "r²SCAN, half a hole": 0.46, "LAK, whole hole": 0.39}, {"note": "Its form leaves a lasting rearrangement of the film.", "r²SCAN, whole hole": 0.2, "r²SCAN, half a hole": 0.05, "LAK, whole hole": 0.15}, {"member": "cell 6, site 76, O 96 (InGa2)", "r²SCAN, whole hole": 0.03, "r²SCAN, half a hole": -0.02, "LAK, whole hole": -0.04}, {"member": "cell 6, site 79, O 117 (In2Ga)", "r²SCAN, whole hole": -0.76, "r²SCAN, half a hole": -0.44, "LAK, whole hole": -0.97}, {"r²SCAN, half a hole": 0.3}, {"r²SCAN, whole hole": -0.48, "r²SCAN, half a hole": -0.6, "LAK, whole hole": -0.56}, {"note": "Its form relaxes to another structure in HSE06.", "r²SCAN, whole hole": -0.41, "r²SCAN, half a hole": -0.47, "LAK, whole hole": -0.51}, {"member": "cell 7, site 87, O 126 (In3Ga)", "note": "Its form lies over another that a wider search found at its site.", "r²SCAN, whole hole": 0.49, "r²SCAN, half a hole": 0.5, "LAK, whole hole": 0.46}, {"r²SCAN, whole hole": 0.63, "r²SCAN, half a hole": 0.78, "LAK, whole hole": 0.6}, {"note": "Its form lies over another that a wider search found at its site.", "r²SCAN, whole hole": -0.07, "LAK, whole hole": -0.1}, {"member": "cell 8, site 73, O 161 (In3Ga)", "note": "Its form lies over another that a wider search found at its site.", "r²SCAN, whole hole": -0.48, "r²SCAN, half a hole": -0.64, "LAK, whole hole": -0.47}, {"note": "Its form lies over another that a wider search found at its site.", "r²SCAN, whole hole": -0.07, "r²SCAN, half a hole": -0.08}, {"member": "cell 8, site 88, O 165 (In3Ga)", "r²SCAN, half a hole": 0.02, "LAK, whole hole": 0.09}]}, {"quantity": "the change from the perfect film in the mean energy of the most changed O within 4 Å at charge +2, in eV", "methods_and_checks": ["Plane-wave PAW DFT in VASP 6.6.1, with the potentials In_d, Ga_d_GW, Zn, O and H, at 450 eV, in a periodic amorphous cell of about 72 metal atoms, made self-consistent at the one k-point (¼, ¼, ¼). Each run begins with a rough one in PBEsol, which in a charged cell gives a BRMIX warning, as it starts from neutral atoms. Every run is a single point at a structure that r²SCAN relaxed in our DFT code, in a cell that a learned potential had quenched. A defect's structure is a minimum from a search about one site. It needn't be the lowest there, nor its charge the stable one. The cell has one defect for about 100 O, and a uniform background cancels any charge. Its O are matched to the perfect film's by the least movement, which also names any vacant site, and a distance from the defect is from the nearest of that site and its H. The O K edge is the absorption of X-rays by one O's 1s electron, in the dipole approximation, as the mean of three polarisations. The cell is made self-consistent, without spin, with a whole 1s electron or half of one taken from that O and from the cell, in the meta-GGA r²SCAN or LAK. With that density held, the empty levels are found at four special k-points. A line's energy is its level, plus the cost in total energy of the whole hole in the same functional, plus one constant for each method, which puts crystalline ZnO's highest peak at 537.6 eV, the median of seven published spectra, which span 1.1 eV. Lines are Gaussians, 1 eV wide at half height, and there are no vibrations or excitations of a second electron. Everything is for 528 to 548 eV. The edge is where the cross-section first reaches 0.25 Mb, the mean energy is weighted by it, and a peak is a maximum that stands out by 3% of the highest. An initial-state shift is the depth of r²SCAN's 1s level with no hole, less the mean in the perfect cell. For that, the levels of the half of the atoms that lie furthest from the defect are aligned with the perfect cell's. The O is the hydroxyl's, or at a vacancy the one within 4 Å whose level the vacancy changes most, up or down. It's compared with the O at the same site of the perfect film. A film's spectrum would be the mean over all its O. The initial-state shifts aren't corrected for the charged defect's periodic images or background. In, Ga and Zn count as bonded to O within 2.65, 2.35 and 2.5 Å, and to H within 2.45, 2.2 and 2.25, and H to O within 1.3. At three sites in r²SCAN with a whole hole, a 3×3×3 mesh in place of the four k-points changed the cross-section by 1% on average, and moved the edge and peaks by at most 0.1 eV, though a faint peak can come or go. No larger cell was tried, and no second code has repeated a spectrum. Six measured peaks of crystalline β-Ga₂O₃, In₂O₃ and Mg(OH)₂ were compared with our nearest ones. On the scale that we had fixed beforehand, from the highest peaks of ZnO and MgO, r²SCAN's with a whole hole were 1.0 eV off on average, or 30% of the peaks' spacing, which misses our bar of 15%. That matched different peaks of MgO, so after seeing the spectra we set the scale here on ZnO alone. On it the miss is 0.5 eV (15%) with a whole hole in either functional, which is no fresh test. Half a hole does as well on the oxides, but gives no separate first peak in the hydroxide. The heights weren't checked, and we found no measured spectrum of a film like these or of a defect."], "members": [{"member": "cell 1, site 124, O 174 (InGa2)", "note": "Its form leaves a lasting rearrangement of the film. Its form lies over another that a wider search found at its site.", "r²SCAN, half a hole": 0.42}, {"member": "cell 1, site 124, from a later search, O 174 (InGa2)", "note": "Its form leaves a lasting rearrangement of the film. Its form lies over another that a wider search found at its site.", "r²SCAN, half a hole": 0.4}, {"note": "Its form leaves a lasting rearrangement of the film.", "r²SCAN, whole hole": 0.38}, {"member": "cell 1, site 163, O 88 (InGa2)", "note": "Its form lies over another that a wider search found at its site.", "r²SCAN, whole hole": -0.32, "LAK, whole hole": -0.33}, {"member": "cell 1, site 163, from a later search, O 100 (In2Ga)", "note": "Its form leaves a lasting rearrangement of the film. Its form lies over another that a wider search found at its site.", "LAK, whole hole": -0.23}, {"member": "cell 1, site 78, O 113 (In2Ga2)", "note": "Its form leaves a lasting rearrangement of the film.", "r²SCAN, whole hole": -0.56, "r²SCAN, half a hole": -0.62, "LAK, whole hole": -0.57}, {"member": "cell 2, site 102, O 121 (In3)", "r²SCAN, whole hole": -0.2, "r²SCAN, half a hole": -0.26, "LAK, whole hole": -0.21}, {"r²SCAN, whole hole": -0.11, "LAK, whole hole": -0.13}, {"note": "Its form lies over another that a wider search found at its site.", "r²SCAN, whole hole": -0.29, "r²SCAN, half a hole": -0.35, "LAK, whole hole": -0.33}, {"r²SCAN, whole hole": 0.02, "r²SCAN, half a hole": -0.01, "LAK, whole hole": -0.02}, {"member": "cell 2, site 170, O 89 (In2Ga)", "note": "Its form leaves a lasting rearrangement of the film.", "r²SCAN, half a hole": 0.07, "LAK, whole hole": 0.14}, {"note": "Its form leaves a lasting rearrangement of the film."}, {"r²SCAN, whole hole": -0.21, "r²SCAN, half a hole": -0.25, "LAK, whole hole": -0.21}, {"member": "cell 3, site 149, O 157 (InGa2)", "note": "Its form lies over another that a wider search found at its site.", "r²SCAN, whole hole": 0.61, "r²SCAN, half a hole": 0.48, "LAK, whole hole": 0.59}, {"r²SCAN, whole hole": 0.04, "r²SCAN, half a hole": 0.18, "LAK, whole hole": 0.02}, {"note": "Its form leaves a lasting rearrangement of the film. Its form lies over another that a wider search found at its site.", "r²SCAN, whole hole": -0.16, "r²SCAN, half a hole": -0.18}, {"member": "cell 4, site 108, O 79 (In3Ga)", "r²SCAN, whole hole": -0.13, "LAK, whole hole": -0.13}, {"member": "cell 4, site 131, O 114 (InGa2)", "note": "Its form leaves a lasting rearrangement of the film.", "r²SCAN, whole hole": -0.11, "r²SCAN, half a hole": -0.18, "LAK, whole hole": -0.06}, {"member": "cell 4, site 163, O 125 (InGa2)", "r²SCAN, half a hole": 0.23}, {"member": "cell 4, site 91, O 157 (In2Ga2)", "r²SCAN, half a hole": -0.18, "LAK, whole hole": -0.25}, {"r²SCAN, whole hole": -0.26, "LAK, whole hole": -0.26}, {"member": "cell 5, site 125, O 153 (In2Ga)", "note": "Its form leaves a lasting rearrangement of the film.", "r²SCAN, half a hole": -0.29}, {"LAK, whole hole": -0.26}, {"note": "Its form lies over another that a wider search found at its site.", "r²SCAN, whole hole": -0.08}, {"member": "cell 5, site 99, from a later search, O 123 (In3Ga)", "r²SCAN, whole hole": -0.16, "r²SCAN, half a hole": -0.14}, {"member": "cell 6, site 109, O 162 (In2Ga2)", "note": "Its form leaves a lasting rearrangement of the film.", "r²SCAN, whole hole": 0.14, "r²SCAN, half a hole": 0.1, "LAK, whole hole": 0.13}, {"note": "Its form leaves a lasting rearrangement of the film.", "r²SCAN, whole hole": -0.47, "r²SCAN, half a hole": -0.49, "LAK, whole hole": -0.5}, {"member": "cell 6, site 76, O 96 (InGa2)", "r²SCAN, whole hole": -0.29, "r²SCAN, half a hole": -0.23, "LAK, whole hole": -0.33}, {"member": "cell 6, site 79, O 117 (In2Ga)", "r²SCAN, whole hole": -0.29, "r²SCAN, half a hole": -0.37, "LAK, whole hole": -0.37}, {"r²SCAN, whole hole": -0.04, "r²SCAN, half a hole": -0.05, "LAK, whole hole": -0.07}, {"r²SCAN, half a hole": 0.05}, {"note": "Its form relaxes to another structure in HSE06.", "r²SCAN, whole hole": -0.15}, {"member": "cell 7, site 87, O 126 (In3Ga)", "note": "Its form lies over another that a wider search found at its site.", "r²SCAN, whole hole": -0.25, "r²SCAN, half a hole": -0.16, "LAK, whole hole": -0.26}, {"r²SCAN, whole hole": -0.1, "r²SCAN, half a hole": -0.07, "LAK, whole hole": -0.15}, {"note": "Its form lies over another that a wider search found at its site.", "r²SCAN, whole hole": -0.2, "r²SCAN, half a hole": -0.33}, {"member": "cell 8, site 73, O 161 (In3Ga)", "note": "Its form lies over another that a wider search found at its site.", "r²SCAN, whole hole": -0.21}, {"note": "Its form lies over another that a wider search found at its site.", "r²SCAN, whole hole": -0.13, "r²SCAN, half a hole": -0.16, "LAK, whole hole": -0.15}, {"member": "cell 8, site 88, O 165 (In3Ga)", "r²SCAN, whole hole": 0.26}]}, {"quantity": "the edge of the most changed O within 4 Å at charge 0, in eV", "methods_and_checks": ["Plane-wave PAW DFT in VASP 6.6.1, with the potentials In_d, Ga_d_GW, Zn, O and H, at 450 eV, in a periodic amorphous cell of about 72 metal atoms, made self-consistent at the one k-point (¼, ¼, ¼). Each run begins with a rough one in PBEsol, which in a charged cell gives a BRMIX warning, as it starts from neutral atoms. Every run is a single point at a structure that r²SCAN relaxed in our DFT code, in a cell that a learned potential had quenched. A defect's structure is a minimum from a search about one site. It needn't be the lowest there, nor its charge the stable one. The cell has one defect for about 100 O, and a uniform background cancels any charge. Its O are matched to the perfect film's by the least movement, which also names any vacant site, and a distance from the defect is from the nearest of that site and its H. The O K edge is the absorption of X-rays by one O's 1s electron, in the dipole approximation, as the mean of three polarisations. The cell is made self-consistent, without spin, with a whole 1s electron or half of one taken from that O and from the cell, in the meta-GGA r²SCAN or LAK. With that density held, the empty levels are found at four special k-points. A line's energy is its level, plus the cost in total energy of the whole hole in the same functional, plus one constant for each method, which puts crystalline ZnO's highest peak at 537.6 eV, the median of seven published spectra, which span 1.1 eV. Lines are Gaussians, 1 eV wide at half height, and there are no vibrations or excitations of a second electron. Everything is for 528 to 548 eV. The edge is where the cross-section first reaches 0.25 Mb, the mean energy is weighted by it, and a peak is a maximum that stands out by 3% of the highest. An initial-state shift is the depth of r²SCAN's 1s level with no hole, less the mean in the perfect cell. For that, the levels of the half of the atoms that lie furthest from the defect are aligned with the perfect cell's. The O is the hydroxyl's, or at a vacancy the one within 4 Å whose level the vacancy changes most, up or down. It's compared with the O at the same site of the perfect film. A film's spectrum would be the mean over all its O. In, Ga and Zn count as bonded to O within 2.65, 2.35 and 2.5 Å, and to H within 2.45, 2.2 and 2.25, and H to O within 1.3. At three sites in r²SCAN with a whole hole, a 3×3×3 mesh in place of the four k-points changed the cross-section by 1% on average, and moved the edge and peaks by at most 0.1 eV, though a faint peak can come or go. No larger cell was tried, and no second code has repeated a spectrum. Six measured peaks of crystalline β-Ga₂O₃, In₂O₃ and Mg(OH)₂ were compared with our nearest ones. On the scale that we had fixed beforehand, from the highest peaks of ZnO and MgO, r²SCAN's with a whole hole were 1.0 eV off on average, or 30% of the peaks' spacing, which misses our bar of 15%. That matched different peaks of MgO, so after seeing the spectra we set the scale here on ZnO alone. On it the miss is 0.5 eV (15%) with a whole hole in either functional, which is no fresh test. Half a hole does as well on the oxides, but gives no separate first peak in the hydroxide. The heights weren't checked, and we found no measured spectrum of a film like these or of a defect."], "members": [{"member": "cell 1, site 124, O 97 (In2Ga)", "r²SCAN, whole hole": 531.14, "r²SCAN, half a hole": 530.91, "LAK, whole hole": 531.08}, {"r²SCAN, whole hole": 530.97, "r²SCAN, half a hole": 530.8, "LAK, whole hole": 530.89}, {"member": "cell 1, site 78, O 151 (In2Ga)", "r²SCAN, whole hole": 531.32, "LAK, whole hole": 531.28}, {"member": "cell 2, site 102, O 110 (In2Ga)", "note": "Its form is shallow in r²SCAN, and may ionise in a larger cell.", "r²SCAN, whole hole": 531.75, "r²SCAN, half a hole": 531.7, "LAK, whole hole": 531.71}, {"member": "cell 2, site 105, O 101 (In2Ga)", "r²SCAN, whole hole": 531.54, "r²SCAN, half a hole": 531.89, "LAK, whole hole": 531.55}, {"r²SCAN, whole hole": 531.71, "r²SCAN, half a hole": 531.55, "LAK, whole hole": 531.65}, {"member": "cell 2, site 170, O 107 (Ga3)", "r²SCAN, whole hole": 532.87, "r²SCAN, half a hole": 532.93, "LAK, whole hole": 532.83}, {"note": "Its form leaves a lasting rearrangement of the film.", "r²SCAN, whole hole": 531.68, "r²SCAN, half a hole": 531.5}, {"r²SCAN, whole hole": 533.12, "r²SCAN, half a hole": 533.45, "LAK, whole hole": 533.08}, {"note": "Its form leaves a lasting rearrangement of the film.", "r²SCAN, whole hole": 532.35, "r²SCAN, half a hole": 532.26, "LAK, whole hole": 532.33}, {"note": "Its form leaves a lasting rearrangement of the film."}, {"member": "cell 4, site 108, O 153 (In3)", "r²SCAN, whole hole": 531.28, "r²SCAN, half a hole": 531.12}, {"member": "cell 4, site 131, O 100 (In4)", "note": "Its form relaxes to another structure in HSE06.", "r²SCAN, whole hole": 531.09, "r²SCAN, half a hole": 530.78, "LAK, whole hole": 531.03}, {"member": "cell 4, site 163, O 99 (In2Ga)", "r²SCAN, half a hole": 531.01, "LAK, whole hole": 531.13}, {"member": "cell 4, site 91, O 128 (In2Ga2)", "r²SCAN, whole hole": 531.1, "r²SCAN, half a hole": 530.8, "LAK, whole hole": 531.03}, {"member": "cell 5, site 125, O 132 (In2Ga)", "note": "Its form leaves a lasting rearrangement of the film.", "r²SCAN, whole hole": 530.48, "r²SCAN, half a hole": 530.53, "LAK, whole hole": 530.31}, {"member": "cell 5, site 99, O 94 (InGa2)", "r²SCAN, whole hole": 531.98, "r²SCAN, half a hole": 531.89, "LAK, whole hole": 531.93}, {"member": "cell 6, site 109, O 128 (In2Ga)", "r²SCAN, whole hole": 531.09, "r²SCAN, half a hole": 530.9, "LAK, whole hole": 530.99}, {"member": "cell 6, site 76, O 96 (In2Ga2)"}, {"member": "cell 6, site 79, O 117 (In2Ga)", "r²SCAN, whole hole": 531.29, "r²SCAN, half a hole": 531.01}, {"r²SCAN, whole hole": 532.58, "r²SCAN, half a hole": 532.57, "LAK, whole hole": 532.53}, {"member": "cell 7, site 74, O 163 (Ga3)", "r²SCAN, whole hole": 532.66, "r²SCAN, half a hole": 532.74, "LAK, whole hole": 532.64}, {"member": "cell 7, site 87, O 97 (InGa2)", "r²SCAN, whole hole": 532.16, "r²SCAN, half a hole": 532.16, "LAK, whole hole": 532.18}, {"r²SCAN, whole hole": 532.24, "r²SCAN, half a hole": 532.23, "LAK, whole hole": 532.19}, {"member": "cell 8, site 73, O 161 (In3Ga)", "r²SCAN, whole hole": 531.68, "r²SCAN, half a hole": 531.37, "LAK, whole hole": 531.63}]}, {"quantity": "the mean energy of the most changed O within 4 Å at charge 0, in eV", "methods_and_checks": ["Plane-wave PAW DFT in VASP 6.6.1, with the potentials In_d, Ga_d_GW, Zn, O and H, at 450 eV, in a periodic amorphous cell of about 72 metal atoms, made self-consistent at the one k-point (¼, ¼, ¼). Each run begins with a rough one in PBEsol, which in a charged cell gives a BRMIX warning, as it starts from neutral atoms. Every run is a single point at a structure that r²SCAN relaxed in our DFT code, in a cell that a learned potential had quenched. A defect's structure is a minimum from a search about one site. It needn't be the lowest there, nor its charge the stable one. The cell has one defect for about 100 O, and a uniform background cancels any charge. Its O are matched to the perfect film's by the least movement, which also names any vacant site, and a distance from the defect is from the nearest of that site and its H. The O K edge is the absorption of X-rays by one O's 1s electron, in the dipole approximation, as the mean of three polarisations. The cell is made self-consistent, without spin, with a whole 1s electron or half of one taken from that O and from the cell, in the meta-GGA r²SCAN or LAK. With that density held, the empty levels are found at four special k-points. A line's energy is its level, plus the cost in total energy of the whole hole in the same functional, plus one constant for each method, which puts crystalline ZnO's highest peak at 537.6 eV, the median of seven published spectra, which span 1.1 eV. Lines are Gaussians, 1 eV wide at half height, and there are no vibrations or excitations of a second electron. Everything is for 528 to 548 eV. The edge is where the cross-section first reaches 0.25 Mb, the mean energy is weighted by it, and a peak is a maximum that stands out by 3% of the highest. An initial-state shift is the depth of r²SCAN's 1s level with no hole, less the mean in the perfect cell. For that, the levels of the half of the atoms that lie furthest from the defect are aligned with the perfect cell's. The O is the hydroxyl's, or at a vacancy the one within 4 Å whose level the vacancy changes most, up or down. It's compared with the O at the same site of the perfect film. A film's spectrum would be the mean over all its O. In, Ga and Zn count as bonded to O within 2.65, 2.35 and 2.5 Å, and to H within 2.45, 2.2 and 2.25, and H to O within 1.3. At three sites in r²SCAN with a whole hole, a 3×3×3 mesh in place of the four k-points changed the cross-section by 1% on average, and moved the edge and peaks by at most 0.1 eV, though a faint peak can come or go. No larger cell was tried, and no second code has repeated a spectrum. Six measured peaks of crystalline β-Ga₂O₃, In₂O₃ and Mg(OH)₂ were compared with our nearest ones. On the scale that we had fixed beforehand, from the highest peaks of ZnO and MgO, r²SCAN's with a whole hole were 1.0 eV off on average, or 30% of the peaks' spacing, which misses our bar of 15%. That matched different peaks of MgO, so after seeing the spectra we set the scale here on ZnO alone. On it the miss is 0.5 eV (15%) with a whole hole in either functional, which is no fresh test. Half a hole does as well on the oxides, but gives no separate first peak in the hydroxide. The heights weren't checked, and we found no measured spectrum of a film like these or of a defect."], "members": [{"member": "cell 1, site 124, O 97 (In2Ga)", "r²SCAN, whole hole": 538.58, "r²SCAN, half a hole": 538.71, "LAK, whole hole": 538.58}, {"r²SCAN, whole hole": 538.41, "r²SCAN, half a hole": 538.48}, {"member": "cell 1, site 78, O 151 (In2Ga)", "r²SCAN, half a hole": 538.9, "LAK, whole hole": 538.68}, {"member": "cell 2, site 102, O 110 (In2Ga)", "note": "Its form is shallow in r²SCAN, and may ionise in a larger cell.", "r²SCAN, whole hole": 538.42, "r²SCAN, half a hole": 538.58, "LAK, whole hole": 538.41}, {"member": "cell 2, site 105, O 101 (In2Ga)", "r²SCAN, whole hole": 538.01, "r²SCAN, half a hole": 538.26, "LAK, whole hole": 537.98}, {"r²SCAN, whole hole": 537.94, "r²SCAN, half a hole": 538.01, "LAK, whole hole": 537.92}, {"member": "cell 2, site 170, O 107 (Ga3)", "r²SCAN, whole hole": 538.9, "LAK, whole hole": 538.88}, {"note": "Its form leaves a lasting rearrangement of the film.", "r²SCAN, whole hole": 538.12, "r²SCAN, half a hole": 538.26, "LAK, whole hole": 538.08}, {"r²SCAN, whole hole": 538.49, "r²SCAN, half a hole": 538.99, "LAK, whole hole": 538.48}, {"note": "Its form leaves a lasting rearrangement of the film.", "r²SCAN, whole hole": 539.24, "r²SCAN, half a hole": 539.52, "LAK, whole hole": 539.23}, {"note": "Its form leaves a lasting rearrangement of the film."}, {"member": "cell 4, site 108, O 153 (In3)", "r²SCAN, whole hole": 538.41, "r²SCAN, half a hole": 538.52, "LAK, whole hole": 538.41}, {"member": "cell 4, site 131, O 100 (In4)", "note": "Its form relaxes to another structure in HSE06.", "r²SCAN, whole hole": 538.18, "r²SCAN, half a hole": 538.17, "LAK, whole hole": 538.17}, {"member": "cell 4, site 163, O 99 (In2Ga)", "r²SCAN, whole hole": 538.64, "r²SCAN, half a hole": 538.74, "LAK, whole hole": 538.58}, {"member": "cell 4, site 91, O 128 (In2Ga2)", "r²SCAN, whole hole": 538.16, "r²SCAN, half a hole": 538.25, "LAK, whole hole": 538.14}, {"member": "cell 5, site 125, O 132 (In2Ga)", "note": "Its form leaves a lasting rearrangement of the film.", "r²SCAN, whole hole": 538.42, "r²SCAN, half a hole": 538.64, "LAK, whole hole": 538.38}, {"r²SCAN, whole hole": 538.45, "r²SCAN, half a hole": 538.65}, {"member": "cell 5, site 99, O 94 (InGa2)", "r²SCAN, whole hole": 538.92, "r²SCAN, half a hole": 539.24, "LAK, whole hole": 538.91}, {"member": "cell 6, site 109, O 128 (In2Ga)", "r²SCAN, half a hole": 538.56, "LAK, whole hole": 538.42}, {"r²SCAN, half a hole": 538.52, "LAK, whole hole": 538.31}, {"member": "cell 6, site 76, O 96 (In2Ga2)", "r²SCAN, whole hole": 538.74, "r²SCAN, half a hole": 538.88}, {"member": "cell 6, site 79, O 117 (In2Ga)", "r²SCAN, half a hole": 538.48, "LAK, whole hole": 538.31}, {"r²SCAN, whole hole": 538.41, "r²SCAN, half a hole": 538.8}, {"r²SCAN, whole hole": 538.81, "r²SCAN, half a hole": 538.83, "LAK, whole hole": 538.76}, {"member": "cell 7, site 74, O 163 (Ga3)", "r²SCAN, half a hole": 538.94, "LAK, whole hole": 538.53}, {"member": "cell 7, site 87, O 97 (InGa2)", "r²SCAN, whole hole": 538.79, "r²SCAN, half a hole": 539.12, "LAK, whole hole": 538.78}, {"r²SCAN, whole hole": 539.06, "r²SCAN, half a hole": 539.39}, {"r²SCAN, half a hole": 538.67, "LAK, whole hole": 538.6}, {"member": "cell 8, site 73, O 161 (In3Ga)", "r²SCAN, whole hole": 538.34, "LAK, whole hole": 538.34}, {"r²SCAN, whole hole": 538.33, "r²SCAN, half a hole": 538.35, "LAK, whole hole": 538.31}]}, {"quantity": "the change from the perfect film in the edge of the most changed O within 4 Å at charge 0, in eV", "methods_and_checks": ["Plane-wave PAW DFT in VASP 6.6.1, with the potentials In_d, Ga_d_GW, Zn, O and H, at 450 eV, in a periodic amorphous cell of about 72 metal atoms, made self-consistent at the one k-point (¼, ¼, ¼). Each run begins with a rough one in PBEsol, which in a charged cell gives a BRMIX warning, as it starts from neutral atoms. Every run is a single point at a structure that r²SCAN relaxed in our DFT code, in a cell that a learned potential had quenched. A defect's structure is a minimum from a search about one site. It needn't be the lowest there, nor its charge the stable one. The cell has one defect for about 100 O, and a uniform background cancels any charge. Its O are matched to the perfect film's by the least movement, which also names any vacant site, and a distance from the defect is from the nearest of that site and its H. The O K edge is the absorption of X-rays by one O's 1s electron, in the dipole approximation, as the mean of three polarisations. The cell is made self-consistent, without spin, with a whole 1s electron or half of one taken from that O and from the cell, in the meta-GGA r²SCAN or LAK. With that density held, the empty levels are found at four special k-points. A line's energy is its level, plus the cost in total energy of the whole hole in the same functional, plus one constant for each method, which puts crystalline ZnO's highest peak at 537.6 eV, the median of seven published spectra, which span 1.1 eV. Lines are Gaussians, 1 eV wide at half height, and there are no vibrations or excitations of a second electron. Everything is for 528 to 548 eV. The edge is where the cross-section first reaches 0.25 Mb, the mean energy is weighted by it, and a peak is a maximum that stands out by 3% of the highest. An initial-state shift is the depth of r²SCAN's 1s level with no hole, less the mean in the perfect cell. For that, the levels of the half of the atoms that lie furthest from the defect are aligned with the perfect cell's. The O is the hydroxyl's, or at a vacancy the one within 4 Å whose level the vacancy changes most, up or down. It's compared with the O at the same site of the perfect film. A film's spectrum would be the mean over all its O. In, Ga and Zn count as bonded to O within 2.65, 2.35 and 2.5 Å, and to H within 2.45, 2.2 and 2.25, and H to O within 1.3. At three sites in r²SCAN with a whole hole, a 3×3×3 mesh in place of the four k-points changed the cross-section by 1% on average, and moved the edge and peaks by at most 0.1 eV, though a faint peak can come or go. No larger cell was tried, and no second code has repeated a spectrum. Six measured peaks of crystalline β-Ga₂O₃, In₂O₃ and Mg(OH)₂ were compared with our nearest ones. On the scale that we had fixed beforehand, from the highest peaks of ZnO and MgO, r²SCAN's with a whole hole were 1.0 eV off on average, or 30% of the peaks' spacing, which misses our bar of 15%. That matched different peaks of MgO, so after seeing the spectra we set the scale here on ZnO alone. On it the miss is 0.5 eV (15%) with a whole hole in either functional, which is no fresh test. Half a hole does as well on the oxides, but gives no separate first peak in the hydroxide. The heights weren't checked, and we found no measured spectrum of a film like these or of a defect."], "members": [{"member": "cell 1, site 124, O 97 (In2Ga)", "r²SCAN, whole hole": -0.6, "r²SCAN, half a hole": -0.7, "LAK, whole hole": -0.62}, {"r²SCAN, whole hole": -0.39, "r²SCAN, half a hole": -0.64}, {"r²SCAN, whole hole": 0.06, "r²SCAN, half a hole": 0.07, "LAK, whole hole": 0.06}, {"member": "cell 1, site 78, O 151 (In2Ga)", "r²SCAN, whole hole": -0.61, "r²SCAN, half a hole": -0.63, "LAK, whole hole": -0.64}, {"member": "cell 2, site 102, O 110 (In2Ga)", "note": "Its form is shallow in r²SCAN, and may ionise in a larger cell.", "r²SCAN, whole hole": -0.39, "r²SCAN, half a hole": -0.44, "LAK, whole hole": -0.44}, {"member": "cell 2, site 105, O 101 (In2Ga)", "r²SCAN, whole hole": -0.25, "r²SCAN, half a hole": 0.02}, {"r²SCAN, whole hole": -0.04, "LAK, whole hole": 0.01}, {"member": "cell 2, site 170, O 107 (Ga3)"}, {"note": "Its form leaves a lasting rearrangement of the film.", "r²SCAN, whole hole": -0.25, "r²SCAN, half a hole": -0.35, "LAK, whole hole": -0.26}, {"r²SCAN, whole hole": 0.0, "r²SCAN, half a hole": -0.01, "LAK, whole hole": 0.03}, {"note": "Its form leaves a lasting rearrangement of the film.", "r²SCAN, whole hole": 0.21, "r²SCAN, half a hole": 0.1, "LAK, whole hole": 0.2}, {"note": "Its form leaves a lasting rearrangement of the film.", "r²SCAN, whole hole": 0.08, "r²SCAN, half a hole": -0.09, "LAK, whole hole": 0.06}, {"member": "cell 4, site 108, O 153 (In3)", "r²SCAN, whole hole": -0.47, "r²SCAN, half a hole": -0.45, "LAK, whole hole": -0.48}, {"member": "cell 4, site 131, O 100 (In4)", "note": "Its form relaxes to another structure in HSE06.", "r²SCAN, whole hole": -0.44, "r²SCAN, half a hole": -0.59, "LAK, whole hole": -0.43}, {"member": "cell 4, site 163, O 99 (In2Ga)", "r²SCAN, half a hole": -0.41, "LAK, whole hole": -0.18}, {"member": "cell 4, site 91, O 128 (In2Ga2)", "r²SCAN, whole hole": -0.52, "r²SCAN, half a hole": -0.66, "LAK, whole hole": -0.59}, {"r²SCAN, whole hole": -0.13, "r²SCAN, half a hole": -0.66, "LAK, whole hole": -0.15}, {"member": "cell 5, site 125, O 132 (In2Ga)", "note": "Its form leaves a lasting rearrangement of the film.", "r²SCAN, whole hole": -1.14, "r²SCAN, half a hole": -1.07, "LAK, whole hole": -1.28}, {"r²SCAN, whole hole": -0.09, "r²SCAN, half a hole": -0.13, "LAK, whole hole": -0.06}, {"member": "cell 5, site 99, O 94 (InGa2)", "r²SCAN, whole hole": -0.38, "r²SCAN, half a hole": -0.4, "LAK, whole hole": -0.41}, {"member": "cell 6, site 109, O 128 (In2Ga)", "r²SCAN, whole hole": -1.01, "r²SCAN, half a hole": -1.08, "LAK, whole hole": -1.05}, {"r²SCAN, whole hole": -0.42, "r²SCAN, half a hole": -0.58, "LAK, whole hole": -0.46}, {"member": "cell 6, site 76, O 96 (In2Ga2)", "r²SCAN, whole hole": -0.53, "r²SCAN, half a hole": -0.62, "LAK, whole hole": -0.62}, {"member": "cell 6, site 79, O 117 (In2Ga)", "r²SCAN, whole hole": -0.16}, {"r²SCAN, whole hole": -0.32, "r²SCAN, half a hole": -0.5, "LAK, whole hole": -0.33}, {"r²SCAN, half a hole": -0.39, "LAK, whole hole": -0.26}, {"member": "cell 7, site 74, O 163 (Ga3)", "r²SCAN, whole hole": -0.41, "r²SCAN, half a hole": -0.48, "LAK, whole hole": -0.39}, {"member": "cell 7, site 87, O 97 (InGa2)", "r²SCAN, whole hole": -0.32, "LAK, whole hole": -0.32}, {"r²SCAN, whole hole": 0.45, "r²SCAN, half a hole": 0.47, "LAK, whole hole": 0.43}, {"r²SCAN, half a hole": -0.37}, {"member": "cell 8, site 73, O 161 (In3Ga)", "r²SCAN, whole hole": -0.59, "r²SCAN, half a hole": -0.75, "LAK, whole hole": -0.57}, {"r²SCAN, whole hole": -0.01, "r²SCAN, half a hole": -0.09, "LAK, whole hole": 0.0}]}, {"quantity": "the change from the perfect film in the mean energy of the most changed O within 4 Å at charge 0, in eV", "methods_and_checks": ["Plane-wave PAW DFT in VASP 6.6.1, with the potentials In_d, Ga_d_GW, Zn, O and H, at 450 eV, in a periodic amorphous cell of about 72 metal atoms, made self-consistent at the one k-point (¼, ¼, ¼). Each run begins with a rough one in PBEsol, which in a charged cell gives a BRMIX warning, as it starts from neutral atoms. Every run is a single point at a structure that r²SCAN relaxed in our DFT code, in a cell that a learned potential had quenched. A defect's structure is a minimum from a search about one site. It needn't be the lowest there, nor its charge the stable one. The cell has one defect for about 100 O, and a uniform background cancels any charge. Its O are matched to the perfect film's by the least movement, which also names any vacant site, and a distance from the defect is from the nearest of that site and its H. The O K edge is the absorption of X-rays by one O's 1s electron, in the dipole approximation, as the mean of three polarisations. The cell is made self-consistent, without spin, with a whole 1s electron or half of one taken from that O and from the cell, in the meta-GGA r²SCAN or LAK. With that density held, the empty levels are found at four special k-points. A line's energy is its level, plus the cost in total energy of the whole hole in the same functional, plus one constant for each method, which puts crystalline ZnO's highest peak at 537.6 eV, the median of seven published spectra, which span 1.1 eV. Lines are Gaussians, 1 eV wide at half height, and there are no vibrations or excitations of a second electron. Everything is for 528 to 548 eV. The edge is where the cross-section first reaches 0.25 Mb, the mean energy is weighted by it, and a peak is a maximum that stands out by 3% of the highest. An initial-state shift is the depth of r²SCAN's 1s level with no hole, less the mean in the perfect cell. For that, the levels of the half of the atoms that lie furthest from the defect are aligned with the perfect cell's. The O is the hydroxyl's, or at a vacancy the one within 4 Å whose level the vacancy changes most, up or down. It's compared with the O at the same site of the perfect film. A film's spectrum would be the mean over all its O. In, Ga and Zn count as bonded to O within 2.65, 2.35 and 2.5 Å, and to H within 2.45, 2.2 and 2.25, and H to O within 1.3. At three sites in r²SCAN with a whole hole, a 3×3×3 mesh in place of the four k-points changed the cross-section by 1% on average, and moved the edge and peaks by at most 0.1 eV, though a faint peak can come or go. No larger cell was tried, and no second code has repeated a spectrum. Six measured peaks of crystalline β-Ga₂O₃, In₂O₃ and Mg(OH)₂ were compared with our nearest ones. On the scale that we had fixed beforehand, from the highest peaks of ZnO and MgO, r²SCAN's with a whole hole were 1.0 eV off on average, or 30% of the peaks' spacing, which misses our bar of 15%. That matched different peaks of MgO, so after seeing the spectra we set the scale here on ZnO alone. On it the miss is 0.5 eV (15%) with a whole hole in either functional, which is no fresh test. Half a hole does as well on the oxides, but gives no separate first peak in the hydroxide. The heights weren't checked, and we found no measured spectrum of a film like these or of a defect."], "members": [{"member": "cell 1, site 124, O 97 (In2Ga)", "r²SCAN, whole hole": 0.23, "r²SCAN, half a hole": 0.1, "LAK, whole hole": 0.23}, {"r²SCAN, whole hole": -0.1, "r²SCAN, half a hole": -0.16, "LAK, whole hole": -0.09}, {"r²SCAN, whole hole": -0.03, "r²SCAN, half a hole": -0.06, "LAK, whole hole": -0.04}, {"member": "cell 1, site 78, O 151 (In2Ga)", "r²SCAN, whole hole": -0.04, "r²SCAN, half a hole": -0.14, "LAK, whole hole": -0.01}, {"member": "cell 2, site 102, O 110 (In2Ga)", "note": "Its form is shallow in r²SCAN, and may ionise in a larger cell.", "r²SCAN, whole hole": -0.1}, {"member": "cell 2, site 105, O 101 (In2Ga)", "LAK, whole hole": -0.25}, {"r²SCAN, whole hole": -0.41, "r²SCAN, half a hole": -0.69, "LAK, whole hole": -0.37}, {"member": "cell 2, site 170, O 107 (Ga3)", "r²SCAN, whole hole": 0.21, "r²SCAN, half a hole": 0.16}, {"note": "Its form leaves a lasting rearrangement of the film.", "r²SCAN, whole hole": 0.08, "r²SCAN, half a hole": -0.05, "LAK, whole hole": 0.08}, {"r²SCAN, whole hole": -0.21, "LAK, whole hole": -0.18}, {"note": "Its form leaves a lasting rearrangement of the film.", "r²SCAN, whole hole": 0.16, "r²SCAN, half a hole": 0.08, "LAK, whole hole": 0.15}, {"note": "Its form leaves a lasting rearrangement of the film.", "r²SCAN, whole hole": 0.02, "r²SCAN, half a hole": -0.02, "LAK, whole hole": 0.03}, {"member": "cell 4, site 108, O 153 (In3)", "r²SCAN, whole hole": 0.35}, {"member": "cell 4, site 131, O 100 (In4)", "note": "Its form relaxes to another structure in HSE06.", "r²SCAN, whole hole": -0.06, "r²SCAN, half a hole": -0.25, "LAK, whole hole": -0.06}, {"member": "cell 4, site 163, O 99 (In2Ga)", "r²SCAN, whole hole": -0.06, "r²SCAN, half a hole": -0.15, "LAK, whole hole": -0.04}, {"member": "cell 4, site 91, O 128 (In2Ga2)", "r²SCAN, whole hole": -0.15, "r²SCAN, half a hole": -0.29, "LAK, whole hole": -0.16}, {"r²SCAN, whole hole": -0.58, "r²SCAN, half a hole": -0.71, "LAK, whole hole": -0.59}, {"member": "cell 5, site 125, O 132 (In2Ga)", "note": "Its form leaves a lasting rearrangement of the film.", "r²SCAN, whole hole": 0.07, "r²SCAN, half a hole": -0.03, "LAK, whole hole": 0.08}, {"r²SCAN, whole hole": -0.13, "r²SCAN, half a hole": -0.16}, {"member": "cell 5, site 99, O 94 (InGa2)", "r²SCAN, whole hole": 0.3, "r²SCAN, half a hole": 0.3, "LAK, whole hole": 0.32}, {"member": "cell 6, site 109, O 128 (In2Ga)", "r²SCAN, half a hole": -0.42, "LAK, whole hole": -0.21}, {"r²SCAN, whole hole": -0.57, "r²SCAN, half a hole": -0.69, "LAK, whole hole": -0.58}, {"member": "cell 6, site 76, O 96 (In2Ga2)", "r²SCAN, half a hole": -0.4, "LAK, whole hole": -0.33}, {"member": "cell 6, site 79, O 117 (In2Ga)", "r²SCAN, whole hole": -0.21}, {"r²SCAN, half a hole": -0.3, "LAK, whole hole": -0.23}, {"r²SCAN, half a hole": 0.06}, {"member": "cell 7, site 74, O 163 (Ga3)", "r²SCAN, whole hole": -0.02, "r²SCAN, half a hole": -0.11, "LAK, whole hole": -0.02}, {"member": "cell 7, site 87, O 97 (InGa2)", "r²SCAN, whole hole": -0.18, "r²SCAN, half a hole": -0.3}, {"r²SCAN, whole hole": 0.14}, {"r²SCAN, whole hole": -0.06, "r²SCAN, half a hole": -0.18, "LAK, whole hole": -0.08}, {"member": "cell 8, site 73, O 161 (In3Ga)", "r²SCAN, whole hole": -0.02, "r²SCAN, half a hole": -0.16, "LAK, whole hole": -0.02}, {"r²SCAN, whole hole": -0.05, "r²SCAN, half a hole": -0.13, "LAK, whole hole": -0.04}]}]}